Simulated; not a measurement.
{"formula": "MgAu6Al5", "space_group": "Cmmm", "property": "electric field gradients and quadrupole couplings", "method": {"name": "r²SCAN", "program": "dft", "known_error": "These runs use's own PAW data, which differ from the ground state's."}, "notes": ["The gradients are for atoms at rest. Vzz is the tensor's principal value of largest size. A coupling is the size of eQVzz/h, for the isotope's tabulated quadrupole moment Q (Stone, IAEA, INDC(NDS)-0833, 2021). A site's number counts its element's sites in the structure's order.", "Spin–orbit coupling is left out, which can move the gradients at and beside Au. In our tests it moved some heavy elements' by next to nothing, and Bi's in Bi₂Se₃ by over half."], "caution": "Some of these results are doubtful; see the notes after them.", "structure": {"cell": {"a": 4.462, "b": 13.441, "c": 6.516}, "sites": [["Mg", "2a", 0, 0, 0], ["Au", "4l", 0, 0.5, 0.2646], ["Au", "8n", 0, 0.1711, 0.2489], ["Al", "2d", 0, 0, 0.5], ["Al", "4i", 0, 0.3383, 0], ["Al", "4j", 0, 0.3333, 0.5]], "relaxed_in": "r²SCAN", "starting_structure": "a calculated one from the Alexandria database"}, "values": {"sites": {"Mg": {"Vzz_1e21_V_per_m2": -0.19, "asymmetry": 0.46, "isotope": "25Mg", "quadrupole_coupling_size_MHz": 0.892, "highest_NQR_line_MHz": 0.258}, "Au1": {"Vzz_1e21_V_per_m2": -0.75, "asymmetry": 0.86, "Vzz_axis": "along c", "isotope": "197Au", "quadrupole_coupling_size_MHz": 9.96, "highest_NQR_line_MHz": 5.56}, "Au2": {"Vzz_1e21_V_per_m2": 2.62, "asymmetry": 0.43, "Vzz_axis": "along c", "isotope": "197Au", "quadrupole_coupling_size_MHz": 34.7, "highest_NQR_line_MHz": 17.9}, "Al1": {"Vzz_1e21_V_per_m2": 0.91, "asymmetry": 0.11, "isotope": "27Al", "quadrupole_coupling_size_MHz": 3.24, "highest_NQR_line_MHz": 0.971}, "Al2": {"Vzz_1e21_V_per_m2": -0.42, "asymmetry": 0.79, "isotope": "27Al", "quadrupole_coupling_size_MHz": 1.5, "highest_NQR_line_MHz": 0.41}, "Al3": {"Vzz_1e21_V_per_m2": -0.35, "asymmetry": 0.19, "isotope": "27Al", "quadrupole_coupling_size_MHz": 1.24, "highest_NQR_line_MHz": 0.371}}}, "ground_state": {"method": "r²SCAN", "program": "dft", "energy_above_hull_meV_per_atom": 125, "magnetic_order": "none"}, "notes_on_the_results": {"notes": ["At Au1, a coarser mesh of k-points changes the gradient by 17%.", "By Löwdin's projections in the DFT code, Au1's d orbitals hold 9.64 electrons, and dxy + dx²−y² − (dxz + dyz)/2 − dz² is 0.00, with z along the axis of Vzz; Au2's d orbitals hold 9.62 electrons, and dxy + dx²−y² − (dxz + dyz)/2 − dz² is 0.00, with z along the axis of Vzz. These counts move charge from anions to cations, so they compare only between sites with like neighbours, and to about 0.03 electron. A positive imbalance makes Vzz more positive, but uneven p orbitals, which aren't counted, often outweigh it.", "The gradient at Au1 and Au2 is less sure than the known error says. Those of linear gold(I) were 11 to 38% too small, and those of square-planar gold(III) up to 1.9 mm/s off, most of all where the measured one is near zero.", "At Mg, Al1, Al2 and Al3, a coarser mesh of k-points may change the gradient by up to a quarter, or by 0.04 × 10²¹ V/m² where it is small.", "Where the asymmetry is near 1, Vzz's sign and axis say little."]}, "run_times": {"this_property": ["r²SCAN single point with electric field gradients (12 atoms, 960 k-points): 1.9 min on 4 vCPUs (Intel Xeon).", "r²SCAN single point with electric field gradients on a coarser k-mesh as a check (12 atoms, 480 k-points): 34 s on 4 vCPUs (Intel Xeon).", "r²SCAN single point (12 atoms, 480 k-points): 23 s on 16 vCPUs (Intel Xeon).", "Together these used 16 vCPU-minutes."]}}